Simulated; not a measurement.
{"formula": "La3AsPO", "space_group": "P2_1/m", "property": "magnetic ground state among collinear orders", "method": {"name": "r²SCAN+rVV10", "program": "dft", "known_error": "On metals with no moment on V to Ni or in an f shell in our tests, it told rightly whether a magnet has a net moment or is an antiferromagnet in 4 of 7, gave moments to 7 of 18 that have no magnetic order, and made weak magnets' moments several times too large. Its competing phases and elements may have used any of our builds. Put on one zero, their energies agreed within 0.13 meV per atom in nine of ten, but about one magnetic run in fifty ended in another state."}, "notes": ["This is the lowest state found from two collinear starts."], "caution": "Some of these results are doubtful; see the notes after them.", "values": {"magnetic_order": "ferromagnetic", "kind_of_order_is_decided_in_this_method": false, "net_moment_μB_per_formula_unit": 0.21, "magnetisation_T": 0.015, "spin_polarisation_at_fermi_level_percent": -32}, "structure": {"cell": {"a": 8.72, "b": 4.177, "c": 9.095, "beta": 100.53}, "sites": [["La", "2e", 0.0856, 0.25, 0.3307], ["La", "2e", 0.3207, 0.25, 0.9869], ["La", "2e", 0.6058, 0.25, 0.3538], ["As", "2e", 0.666, 0.25, 0.7151], ["P", "2e", 0.1546, 0.25, 0.6583], ["O", "2e", 0.5886, 0.25, 0.0894]], "relaxed_in": "r²SCAN+rVV10", "starting_structure": "a calculated one from the Alexandria database"}, "ground_state": {"method": "r²SCAN+rVV10", "program": "dft", "energy_above_hull_meV_per_atom": 33}, "notes_on_the_results": {"notes": ["The polarisation is averaged over about 0.1 eV, and is negative since it favours the minority spin.", "The magnetic order is undecided, since no order with opposed spins was tried. The values are for parallel spins. The moment lies between the atoms. DFT often gives a metal weak moments that the real one lacks, so this one's may not be real."]}}